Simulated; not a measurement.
{"formula": "Sc4Np4O11", "space_group": "Pm", "property": "Mössbauer parameters", "of": {"nucleus": "237Np"}, "method": {"name": "r²SCAN", "program": "dft", "known_error": "In our tests its isomer shifts missed 6 measured ones by 6 mm/s on average, of a range of 92."}, "notes": ["The parameters are for atoms at rest. They are calculated with harder PAW data than usual. Velocities are for the γ ray of 59.54 keV. They are calculated without the U, on the structure and in the magnetic order that r²SCAN+U gave. The coupling is eQVzz, for the ground level's tabulated quadrupole moment Q of +3886 mb (Stone, IAEA, INDC(NDS)-0833, 2021). A site's number counts its element's sites in the structure's order.", "The isomer shift is against NpAl₂, from the density at the nucleus by a straight line that is fitted to the measured shifts of 6 sites. So few sites, of which only one is in a metal, make the known error itself unsure. The one of Np(VI) was missed by 16 mm/s when it was left out of the fit. We haven't compared this nucleus's calculated couplings with measured ones.", "Spin–orbit coupling is left out, which can move the gradients at and beside Np. In our tests it moved some heavy elements' by next to nothing, and Bi's in Bi₂Se₃ by over half.", "The gradients are those of the magnetic state, whose order, uneven filling of the orbitals or slight distortion can give a site a gradient or an asymmetry that the structure's symmetry forbids.", "The remaining notes are on the crystal's structure and ground state.", "The ground state's moments on neptunium are the spins alone, without the orbital moments that spin–orbit coupling brings. The real moments on neptunium, and their order, may be quite different, or they may vanish.", "r²SCAN+U can choose the wrong magnetic order, or give one to a crystal that really has none."], "caution": "The crystal's structure or ground state is in some doubt; see the notes after the results.", "values": {"sites": {"Np1": {"isomer_shift_mm_per_s": 28, "quadrupole_coupling_mm_per_s": null}, "Np2": {"isomer_shift_mm_per_s": 28, "quadrupole_coupling_mm_per_s": null}, "Np3": {"isomer_shift_mm_per_s": 26, "quadrupole_coupling_mm_per_s": null}, "Np4": {"isomer_shift_mm_per_s": 24, "quadrupole_coupling_mm_per_s": null}}, "mean_isomer_shift_mm_per_s": 26}, "structure": {"cell": {"a": 5.6, "b": 7.995, "c": 5.798, "beta": 90.17}, "sites": [["Sc", "2c", 0, 0.2498, 0], ["Sc", "2c", 0.4986, 0.2505, 0.4996], ["Np", "1a", 0.0079, 0, 0.5515], ["Np", "1a", 0.491, 0, 0.0504], ["Np", "1b", 0.5254, 0.5, 0.9486], ["Np", "1b", 0.9924, 0.5, 0.4522], ["O", "1a", 0.5996, 0, 0.4642], ["O", "1a", 0.8956, 0, 0.9621], ["O", "1b", 0.3983, 0.5, 0.5333], ["O", "2c", 0.1894, 0.2011, 0.3044], ["O", "2c", 0.3048, 0.1987, 0.8055], ["O", "2c", 0.6911, 0.2984, 0.1932], ["O", "2c", 0.8061, 0.2996, 0.6932]], "relaxed_in": "r²SCAN+U (U = 1 eV on Np)", "starting_structure": "a calculated one from the Open Quantum Materials Database"}, "ground_state": {"method": "r²SCAN+U", "program": "dft", "energy_above_hull_meV_per_atom": 56, "magnetic_order": "antiferromagnetic"}, "notes_on_the_results": {"notes": ["At Np1 the calculation gives a quadrupole coupling eQVzz of −55.26 mm/s, from Vzz = −28.2 at 58° to its shortest bond (to O) and η = 0.55, with Vzz in 10²¹ V/m².", "At Np2 the calculation gives a quadrupole coupling eQVzz of −60.71 mm/s, from Vzz = −31.0 at 58° to its shortest bond (to O) and η = 0.61, with Vzz in 10²¹ V/m².", "At Np3 the calculation gives a quadrupole coupling eQVzz of +82.66 mm/s, from Vzz = +42.2 at 88° to its shortest bond (to O) and η = 0.64, with Vzz in 10²¹ V/m².", "At Np4 the calculation gives a quadrupole coupling eQVzz of +45.75 mm/s, from Vzz = +23.4 at 51° to its shortest bond (to O) and η = 0.80, with Vzz in 10²¹ V/m².", "No quadrupole coupling is given as a value, since the f shell may be partly filled, and this calculation can't be relied on for which of its orbitals are filled.", "No hyperfine field is given, since at Np it usually comes mostly from the 5f electrons' orbital moment, which needs spin–orbit coupling.", "The remaining notes are on the crystal's structure and ground state.", "The lowest calculated mixture of competing phases rests on the fitted energy of Np, with which that metal's compounds can be off by 1 eV for each of its atoms. Alloys and other metal-rich compounds of Np are left out in r²SCAN+U, and one of them might lower the mixture.", "The electrons with a U may settle in several states, and this is the lowest that a search found in this cell."]}, "run_times": {"this_property": ["r²SCAN single point, 2 runs (38 atoms, spin-polarised): 2.6 min (3×3×3 k-mesh) and 12 min (90 k-points) on 16 vCPUs (Intel Xeon).", "r²SCAN single point with electric field gradients (38 atoms, 90 k-points, spin-polarised, 800 eV cutoff): 23 min on 16 vCPUs (Intel Xeon).", "Together these used 9.9 vCPU-hours."]}}